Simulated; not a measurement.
{"property": "binding energies and charge levels of a defect pair", "host": "crystalline InGaZnO₄, with Ga and Zn ordered in rows", "formula": "InGaZnO4", "space_group": "P2/m", "defect": "Al on a site of Zn next to Al on a site of Zn", "symbol": "Al_Zn–Al_Zn", "method": "The defects' values and the gaps are calculated by DFT, and not measured. The main ones are the hybrid HSE06's, with PBE0's and r²SCAN's beside them where those were obtained. The program is the DFT code, a plane-wave PAW code, at 420 eV, with one mean-value k-point in each supercell. In every functional the cell is held at r²SCAN's lattice, and the host's sites and the distances between them are r²SCAN's. At each charge r²SCAN relaxed many starts in the small cell (sites, bonds made or broken, spins and random moves), and the best of those in the main cell. HSE06 then relaxed the best few at the charges that might be stable, with further starts where a carrier might settle on one atom. PBE0, whose gap is wider, relaxed HSE06's lowest states again. Charged cells have Kumagai and Oba's correction (Phys. Rev. B 89, 195205), by our own code, with the static permittivity. Band edges are the perfect crystal's in the same functional, a hybrid's from a coarse mesh plus r²SCAN's change to a fine one, and they aren't shifted to the measured gap. As a check of the size, r²SCAN's lowest structures were relaxed again in the large cell. There is no spin–orbit coupling, dispersion term or vibrational energy. Each run's spin is collinear and fixed. Open shells with no net spin were tried only on dangling bonds in a covalent crystal, or where some moments had turned over by themselves. Holes on separate anions were mostly tried only with parallel spins, so their net spin is undecided.", "known_error": "Against 60 measured levels of pairs, most of them in Si and none a deep one in an oxide, this method's HSE06 missed by 0.09 eV on average and by at most 0.42, so close levels or spins may be in the wrong order, and 14 of the 60 came out metastable or at or beyond a band's edge. Against 18 measured binding energies HSE06 missed by 0.21 eV on average and by at most 0.74, nearly always binding too strongly. Other functionals' values weren't checked against measurements. Levels in wide-gap oxides and nitrides are probably less sure, since they move with the share of exact exchange. The large cell moved about 95% of r²SCAN's levels and bindings by 0.09 eV or less, though it tends to move a layered host's further. Searching 61 defects again, with three times the random moves, found a lower state in HSE06 for 5 of them, by 0.2 to 0.5 eV, and at 7 of 183 stable charges.", "definitions": "The two parts are nearest neighbours of their kinds of site, and an interstitial lies beside its partner or on an atom beside it. A binding energy is the separate parts' energy less the pair's, so it's positive where they attract. At a fixed charge the parts share it in the cheapest way that their counted states allow, which may leave a hole (h⁺) or an electron (e⁻) to the crystal. At a given Fermi level each has its own stable charge, and electrons come and go at that level. A neutral defect is the lowest of its neutral state and its charged ones with their carriers given to the crystal, at the band's edge or self-trapped. Each charge has the lowest sites, shape and spin that were found for it, so a level may join states on unlike sites. Levels are thermodynamic. Stable charges, structures and unlabelled values are HSE06's. A level at or just beyond an edge is of a localised state, and may lie inside the real gap, above all where HSE06's is too narrow. Another functional's values are for the same charges, from its own valence band, and may lie outside its own gap. They're left out where no such state was obtained in it, or its lowest isn't counted. A state isn't counted if a carrier has over 30% of its weight spread on the far half of the atoms, so shallow, hydrogen-like levels are missing, and such a donor or acceptor shows as charged across the gap. Nor is one in which the host breaks down at an extreme charge, by joining its anions with more holes than the parts bring or by further atoms leaving their sites, though most that have a milder charge's shape do count, as do most pairs with v_O at +2. Such states weren't searched in full. A state's energy is its cell's less the perfect cell's, with its electrons exchanged at the valence band's top and no reservoir for its atoms. Its nearest atoms are in Å from its middle. An atom's moment is the spin in its share of the cell, which can be a neighbour's dangling bond's. A small v is a vacancy.", "notes_with_values_in_HSE06_unless_they_name_another_method": [], "band_gap_eV": {"HSE06": 2.98, "PBE0": 3.68, "r2SCAN": 1.78}, "binding_energies": {"at_fixed_charge": [{"reaction": "Al_Zn(+1) + Al_Zn(+1) → Al_Zn–Al_Zn(+2)", "binding_eV": {"HSE06": -0.44, "PBE0": -0.44, "r2SCAN": -0.43, "r2SCAN_in_the_large_cell": -0.41}}], "by_fermi_level_in_HSE06": [{"fermi_level": "the valence band's top", "reaction": "Al_Zn(+1) + Al_Zn(+1) → Al_Zn–Al_Zn(+2)", "binding_eV": {"HSE06": -0.44}}, {"fermi_level": "mid-gap", "reaction": "Al_Zn(+1) + Al_Zn(+1) → Al_Zn–Al_Zn(+2)", "binding_eV": {"HSE06": -0.44}}, {"fermi_level": "the conduction band's bottom", "reaction": "Al_Zn(+1) + Al_Zn(+1) → Al_Zn–Al_Zn(+2)", "binding_eV": {"HSE06": -0.44}}], "between_neutral_defects_in_HSE06": {"binding_eV": {"HSE06": -0.44}, "with_their_carriers_in_the_crystal": ["Al_Zn–Al_Zn(+2)", "Al_Zn(+1)"]}, "further_apart_in_r2SCAN": {"charge": 2, "about": "Some pairings beyond nearest neighbours, on the nearest pair's kinds of site, each relaxed once at its spin, with no search. A negative energy means that it's bound more strongly.", "pairings": [{"sites_apart_Å": 4.61, "energy_above_the_nearest_pair_eV": {"r2SCAN": -0.06}}, {"sites_apart_Å": 4.68, "energy_above_the_nearest_pair_eV": {"r2SCAN": 0.04}}]}}, "stable_charges_in_HSE06": [2], "charge_transition_levels": [], "parts_alone": {"Al_Zn": {"stable_charges_in_HSE06": [1], "charge_transition_levels": []}}, "states": [{"method": "HSE06", "charge": 2, "stable_for_fermi_levels_eV": [0.0, 2.98], "net_spin_μB": 0, "structure": "One Al lies on a 5-fold site of Zn, with 5 O at 1.79 to 2.21 Å. One Al lies on a 5-fold site of Zn, with 5 O at 1.79 to 2.20 Å. Those two atoms are 3.25 Å apart.", "energy_eV": {"HSE06": 5550.169}, "of_which_Kumagai_Oba_correction_eV": 0.468, "nearest_atoms": ["Al -0.81 1.41 0.00", "Al 0.81 -1.41 0.00", "O -0.74 3.18 0.25", "O 2.38 -2.24 0.26", "O -2.39 0.52 0.24", "O -0.74 -2.33 0.25", "O 0.79 -1.44 -1.83", "O 0.73 0.42 0.17", "O -0.85 1.41 -1.84", "O 0.89 -1.34 2.20", "O -0.72 1.45 2.20"], "next_state_found": {"method": "HSE06", "higher_by_eV": {"HSE06": 0.03}, "net_spin_μB": 0, "structure": "One Al lies on a 5-fold site of Zn, with 4 O at 1.78 to 1.83 Å. One Al lies on a 5-fold site of Zn, with 4 O at 1.78 to 1.83 Å. Those two atoms are 3.44 Å apart."}}], "search": {"charges_tried": [0, 1, 2], "r2SCAN_relaxations_in_the_small_cell": 150, "r2SCAN_relaxations_in_the_main_cell": 8, "HSE06_relaxations": 2}, "host_crystal": {"lattice": "relaxed in r²SCAN", "primitive_cell_Å": ["6.6339 0.0247 0.0277", "-1.6478 2.8541 0.0000", "1.6985 0.9806 8.6079"], "atoms_Å": ["Ga 1.6543 2.8578 0.0470", "In 1.6927 2.8800 5.5759", "Ga 0.0327 1.9216 2.4968", "O 1.6350 2.8467 2.2002", "O 0.0520 1.9327 0.3436", "O 6.6606 1.9428 4.4664", "O 5.0066 0.9878 6.7130", "Zn 1.6929 0.9774 8.5639", "In 5.0097 2.8923 5.5897", "Zn 3.3403 1.9285 2.5878", "O 5.0529 2.9173 2.3209", "O 3.2680 1.8868 0.2505", "O 3.3670 1.9440 4.5695", "O 1.6662 0.9620 6.5822"], "static_permittivity_in_r2SCAN_xx_yy_zz": [9.2, 9.1, 17.2], "supercells": {"small": {"atoms": 84, "nearest_image_Å": 9.9}, "main": {"atoms": 168, "nearest_image_Å": 13.2, "matrix": [[-2, -3, 1], [0, 3, -1], [-1, -3, -1]], "k_point": [0.147, 0.187, -0.292]}, "large": {"atoms": 336, "nearest_image_Å": 17.3}}}, "run_times": ["search of many r²SCAN relaxations, four at a time, in the small cell, 5 runs (84 atoms): 949 to 1,885 s each on 16 vCPUs (AMD EPYC).", "r²SCAN relaxation, in the main cell, 11 runs: 82 to 366 s each on 8 vCPUs (AMD EPYC).", "HSE06 band edges, in the primitive cell (14 atoms): 20 s on 32 vCPUs (AMD EPYC).", "r²SCAN band edges, in the primitive cell, 2 runs (14 atoms): 8 to 75 s each on 32 vCPUs (AMD EPYC).", "HSE06 relaxation, in the main cell, 3 runs: 7 s each on one H100.", "r²SCAN relaxation, in the large cell: 64 s on 32 vCPUs (AMD EPYC).", "r²SCAN relaxation, in the large cell: 7 s on one H100.", "PBE0 relaxation, in the main cell, 2 runs: 7 s each on one H100.", "PBE0 band edges, in the primitive cell (14 atoms): 19 s on 32 vCPUs (AMD EPYC)."]}